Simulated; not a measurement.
{"formula": "Li2CaCeF8", "space_group": "I-4", "property": "band gap under pressure", "method": {"name": "r²SCAN, from cells of slightly less and more volume with the shape and atoms relaxed, at 0 K", "program": "dft", "known_error": "In our tests of r²SCAN on nine mostly stiff crystals without moments, the gap's dE/d ln V was on average 1.0 eV from the measured one and its dE/dP 7 meV per GPa, though a soft crystal's error per GPa can be many times that."}, "notes": ["The remaining notes are on the crystal's structure and ground state.", "The gap of a halide in r²SCAN is typically 25 to 35% too narrow, by our tests."], "structure": {"cell": {"a": 5.196, "c": 10.917}, "sites": [["Li", "2a", 0, 0, 0], ["Li", "2c", 0, 0.5, 0.25], ["Ca", "2b", 0, 0, 0.5], ["Ce", "2d", 0, 0.5, 0.75], ["F", "8g", 0.1586, 0.2746, 0.9141], ["F", "8g", 0.1686, 0.7768, 0.3285]], "relaxed_in": "r²SCAN", "starting_structure": "a calculated one, made by putting other elements into a structure from the Materials Project or the Crystallography Open Database and relaxing it with the learned potential PET-OMat"}, "values": {"gap_slope_with_pressure_meV_per_GPa": 32.3, "gap_slope_with_log_volume_eV": -2.36, "least_direct_gap_slope_with_log_volume_eV": -2.36, "hydrostatic_bulk_modulus_GPa": 73.1}, "ground_state": {"method": "r²SCAN", "program": "dft", "energy_above_hull_meV_per_atom": 0, "band_gap_eV": 3.06, "magnetic_order": "none"}, "notes_on_the_results": {"notes": ["With 2% less and more volume (steps of 0.02 in ln V), and the shape and atoms relaxed, the pressure changes by +1.53 and −1.39 GPa, which is a bulk modulus of 73.1 GPa. Each 1% of volume changes a by 0.39% and c by 0.23%.", "The r²SCAN gap changes by +48 meV when squeezed and by −46 meV when stretched, so dE/d ln V is −2.36 eV and dE/dP is 32.3 meV per GPa.", "The gap stays direct, so the least direct gap has nearly the same slope."]}, "run_times": {"this_property": ["r²SCAN relaxation in a fixed cell, 5 runs (12 atoms, 245 k-points): from 10 s (2 steps) to 22 s (3 steps) on 16 vCPUs (Intel Xeon), summing to 68 s.", "r²SCAN single point with band energies, 3 runs (12 atoms, 75 k-points, bands at 24 k-points): 16 s each on 4 vCPUs (Intel Xeon), summing to 48 s.", "Together these used 21 vCPU-minutes."]}}